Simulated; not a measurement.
{"formula": "Nb5Si3", "space_group": "I4/mcm", "property": "lattice thermal conductivity", "of": {"temperature_K": 600}, "method": {"name": "the phonons' Boltzmann equation with three-phonon, four-phonon and isotope scattering but none by electrons, and wave-like tunnelling between branches, on forces from r²SCAN", "program": "The DFT code, phono3py 4.13 and FourPhonon 1.3, with our own scripts for the force constants", "known_error": "In our test on six metals, against the lattice's part in published calculations that have the electrons' scattering, three came within 15% and three were about 2 to 4 times too high, and four carbides and nitrides that we checked for their high values were 4 to 9 times too high."}, "notes": ["The conductivity is a mean over directions, for the perfect lattice as it is at 0 K, whether or not that survives to this temperature.", "The force constants were fitted to the forces in 68 randomly displaced supercells, without the long-range forces of Born charges, which need a gap.", "In r²SCAN the crystal has no gap, or one of under 0.1 eV. Heat that electrons carry, which is most of a good metal's, is left out, and so is their scattering of phonons. In our test, InAs, InSb and black phosphorus, whose calculated gaps are under 0.1 eV, came within 13% of their measured conductivities. Cu, TiC and θ-TaN came within 15% of the lattice's part in published calculations that have that scattering, but W was 4 times as high. Al was about 2 to 3.5 times as high as published even without it. TiN, HfN, TaC and NbC, which were checked for their high values, were 4 to 9 times as high as published lattice parts.", "The strongest bonds set the cubic forces' share, which says little of a loosely held atom.", "The carriers' medians are weighted by the heat that each mode carries, and that of the free path needn't be the product of the other two. These medians follow whichever modes still carry the heat, so more scattering can raise them.", "Branches are counted from the lowest at each wavevector.", "The phonons' mesh has 450 wavevectors, and a listed mode's share of the heat is that of all its equivalent wavevectors together. The modes nearest Γ also stand for the longer waves that the mesh misses, so their shares, and those of the lowest frequencies, depend on the mesh.", "Tunnelling between branches is in the conductivity, and is left out of the shares of the heat and of the medians.", "The grains' walls are taken to scatter every phonon. The values by axis within one grain have the bulk crystal's tunnelling.", "An element's sites are numbered in the order in which the structure lists them.", "The heat capacity and the diffusivity too are the vibrations' alone.", "The supercells' electrons are smeared by 0.2 eV, which weakens any anomaly that comes from the Fermi surface.", "Wavevectors q are in the reciprocal axes of the conventional cell.", "The remaining notes are on the crystal's structure and ground state.", "A real form can lie above another if it is made at high pressure or temperature. DFT can also misrank two forms, as r²SCAN puts rutile above anatase, and hcp Co above bcc."], "caution": "Some of these results are doubtful; see the notes after them.", "values": {"conductivity_W_per_m_K": 6.2, "conductivity_by_axis_W_per_m_K": {"a": 6.3, "b": 6.3, "c": 5.9}, "isotopically_pure_conductivity_W_per_m_K": 6.2, "conductivity_in_100_nm_grains_W_per_m_K": 4.5, "conductivity_by_axis_within_one_100_nm_grain_W_per_m_K": {"a": 4.3, "b": 4.3, "c": 4.7}, "frequency_below_which_heat_is_carried_in_100_nm_grains_cm-1": {"50%": 107, "90%": 190}, "percent_of_heat_by_the_lowest_three_branches_in_100_nm_grains": 56, "lattice_thermal_diffusivity_mm2_per_s": 2.5, "isochoric_heat_capacity_MJ_per_m3_K": 2.51, "heat_carriers": {"median_free_path_nm": 29, "median_speed_km_per_s": 3.7, "median_lifetime_ps": 8.2, "percent_of_heat_capacity_that_carries_half_the_heat": 1.0}, "frequency_below_which_heat_is_carried_cm-1": {"50%": 98, "90%": 175}, "percent_of_heat_by_frequency_cm-1": {"0 to 50": 21, "50 to 100": 29, "100 to 150": 34, "150 to 200": 9, "200 to 250": 2, "250 to 300": 3, "over 300": 2}, "percent_of_heat_by_branch": {"1": 15, "2": 23, "3": 24, "4": 11, "5": 5, "6": 2, "7 to 48": 20}, "modes_that_carry_the_most_heat": [{"branch": 3, "at": "q = (1/5, 0, 0)", "equivalent_wavevectors": 4, "frequency_cm-1": 48, "speed_km_per_s": 7.2, "lifetime_ps": 25, "percent_of_heat": 5.5}, {"branch": 4, "at": "q = (2/5, 1/5, 0)", "equivalent_wavevectors": 8, "frequency_cm-1": 104, "speed_km_per_s": 6.2, "lifetime_ps": 16, "percent_of_heat": 3.8}, {"branch": 2, "at": "q = (1/5, 0, 0)", "equivalent_wavevectors": 4, "frequency_cm-1": 29, "speed_km_per_s": 4.3, "lifetime_ps": 40, "percent_of_heat": 3.1}, {"branch": 3, "at": "q = (1/5, 0, 1/9)", "equivalent_wavevectors": 8, "frequency_cm-1": 65, "speed_km_per_s": 6.3, "lifetime_ps": 8.7, "percent_of_heat": 2.8}, {"branch": 4, "at": "q = (2/5, 1/5, 1/9)", "equivalent_wavevectors": 16, "frequency_cm-1": 112, "speed_km_per_s": 4.4, "lifetime_ps": 12, "percent_of_heat": 2.7}, {"branch": 3, "at": "q = (1/5, 1/5, 0)", "equivalent_wavevectors": 4, "frequency_cm-1": 68, "speed_km_per_s": 7.0, "lifetime_ps": 14, "percent_of_heat": 2.5}, {"branch": 2, "at": "q = (1/5, 0, 1/9)", "equivalent_wavevectors": 8, "frequency_cm-1": 40, "speed_km_per_s": 4.0, "lifetime_ps": 18, "percent_of_heat": 2.4}, {"branch": 3, "at": "q = (2/5, 0, 0)", "equivalent_wavevectors": 4, "frequency_cm-1": 94, "speed_km_per_s": 6.5, "lifetime_ps": 17, "percent_of_heat": 2.3}], "heat_capacity_weighted_anharmonic_linewidth_percent_of_frequency": 1.4, "cubic_forces_at_classical_thermal_displacements_percent_of_harmonic": 17, "four_phonon_percent_of_heat_carrying_phonons_scattering": 7, "tunnelling_percent_of_conductivity": 5}, "structure": {"cell": {"a": 10.05, "c": 5.063}, "sites": [["Nb", "4b", 0, 0.5, 0.25], ["Nb", "16k", 0.0761, 0.219, 0], ["Si", "4a", 0, 0, 0.25], ["Si", "8h", 0.1645, 0.6645, 0]], "relaxed_in": "r²SCAN", "starting_structure": "a measured one from the Crystallography Open Database"}, "ground_state": {"method": "r²SCAN", "program": "dft", "energy_above_hull_meV_per_atom": 44, "magnetic_order": "none"}, "notes_on_the_results": {"notes": ["Its phonons live so long that scattering by electrons, which is left out, may well dominate. So the conductivity may be several times too high, and fall too fast with temperature.", "The conductivity would be 8% higher without four-phonon scattering, and 1% higher in the relaxation-time approximation.", "Our own correction for the longest sound waves, which phono3py's mesh samples poorly, gives 11% of the conductivity.", "Tunnelling isn't calculated again for the mean values without four-phonon scattering, with one isotope of each element and in grains, but is held at 0.34 W/(m K).", "By the fitted force constants, the lowest optical mode at Γ is 118 cm⁻¹, moving the atoms mostly along c, with 86% of its kinetic energy on Nb (79% on Nb2) and 14% on Si (13% on Si2); and the lowest mode of the waves that double the cell, at q = (1/2, 1/2, 0), is 73 cm⁻¹, moving the atoms mostly along c, with 88% of its kinetic energy on Nb (87% on Nb2) and 12% on Si.", "A separate calculation of its harmonic spectrum, by frozen waves, found no imaginary mode at its own wavevectors.", "The remaining notes are on the crystal's structure and ground state.", "The crystal lies 44 meV per atom above another structure of this formula, a measured one (COD 1528784) in space group I4/mcm too but with its atoms arranged differently."]}, "run_times": {"this_property": ["Drawing of randomly displaced supercells: 1 s on 4 vCPUs (AMD EPYC).", "r²SCAN single point, 72 runs: from 22 s (48 atoms, 36 k-points) to 98 s (80 atoms, 36 k-points) on 16 vCPUs (AMD EPYC), summing to 60 min.", "phono3py and FourPhonon, phonon Boltzmann transport with three-phonon scattering and randomly sampled four-phonon processes, after a fit of force constants to given forces (16 atoms, 450 three-phonon q-points): 2.8 min on 16 vCPUs (Intel Xeon).", "Together these used 17 vCPU-hours."]}}